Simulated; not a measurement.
{"formula": "HfAs", "space_group": "P6_3/mmc", "property": "orbital make-up of the electronic states", "method": {"name": "r²SCAN, with Löwdin's projections of the states", "program": "our DFT code", "known_error": "In our tests on 61 crystals, our DFT code and VASP agreed within 0.05 eV on a centre and 1 point on a share nine times in ten, but another choice of orbitals often changes a share by 10 to 60% of itself, and typically moves a centre by 0.1 eV, or by 0.3 for an early metal's d and 0.7 for a metal's p."}, "notes": ["Our DFT code projects the states on free atoms' orbitals, made orthogonal by Löwdin's method, and our own script averages over energy, so counts and shares are approximate.", "A shell's centre is the mean energy of the middle 80% of its filled states, over all its element's atoms, and its marks are the means around their 10% and 90% points. Its count includes its share of the bonds, so a formally empty shell has one too.", "Energies are from the Fermi level, and states are counted down to −17 eV. A shell may have gaps between its marks, so its centre is a mean and needn't be a level. Weight in a distant band can pull a mark far out, and the centre too.", "Densities of states are of both spins, and are converged to about 5%, except beside narrow peaks and in dips. Those at the Fermi level are averaged over about 0.1 eV, so beside a steep edge they take in its tail.", "The rest of the states lies in shells that aren't named, such as most elements' outer s, or in no orbital, as between the atoms. Most metals' empty p shells aren't projected on, so their neighbours' counts and shares take in part of that weight.", "These states are calculated without spin–orbit coupling, which would split Hf 5d."], "caution": "The crystal's structure or ground state is in some doubt; see the notes after the results.", "structure": {"cell": {"a": 3.793, "c": 12.684}, "sites": [["Hf", "4f", "1/3", "2/3", 0.6171], ["As", "2a", 0, 0, 0], ["As", "2c", "1/3", "2/3", 0.25]], "relaxed_in": "r²SCAN", "starting_structure": "a calculated one from the Materials Project"}, "values": {"filled_shells": {"Hf 5d": {"electrons_per_atom": 3.1, "centre_eV": null, "lower_mark_eV": null, "upper_mark_eV": -0.6}, "As 4s": {"electrons_per_atom": 1.5, "centre_eV": -12.2, "lower_mark_eV": -13.3, "upper_mark_eV": -10.3}, "As 4p": {"electrons_per_atom": 3.8, "centre_eV": -4.26, "lower_mark_eV": -6.2, "upper_mark_eV": -2.5}}, "states_at_the_fermi_level_per_eV_per_atom": 0.29, "mean_states_per_eV_per_atom_in_ranges_from_the_fermi_level": {"−1.5 to 0 eV": 0.31, "−0.3 to 0 eV": 0.24, "0 to 0.3 eV": 0.31, "0 to 1.5 eV": 0.56}, "shares_at_the_fermi_level_percent": {"Hf 5d": 87, "As 4p": 8, "As 4s": 1, "the rest": 5}, "states_at_the_fermi_level_per_eV_per_atom_of_its_element": {"Hf 5d": 0.51, "As 4s": 0.004, "As 4p": 0.043}}, "ground_state": {"method": "r²SCAN", "program": "our DFT code", "energy_above_hull_meV_per_atom": 0, "magnetic_order": "none"}, "notes_on_the_results": {"notes": ["Part of Hf 5d lies far down, among the s bands, which pull its lower mark down to −9.4 eV, and can pull its centre too, which comes out at −3.54 eV, so neither is given as a value.", "Within 1.5 eV of the Fermi level the density of states, per eV and atom and averaged over about 0.1 eV, is highest (0.91) at +1.30 eV. Within 1.5 eV of the Fermi level it is lowest (0.19) at the lower end of that range.", "The remaining notes are on the crystal's structure and ground state.", "Only estimates put some other structures of this formula higher, so one may still be lower. They rest partly on a stored DFT result in our DFT code's r²SCAN+rVV10, shifted by a fit to the scale of our DFT code's r²SCAN, and partly on a structure that a learned potential relaxed, and DFT didn't."]}, "run_times": {"this_property": ["Our DFT code, r²SCAN single point with density of states (8 atoms, 363 k-points, 2,400-point k-mesh for the density of states): 30 s on 4 vCPUs (AMD EPYC)."]}}